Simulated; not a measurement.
{"material": "amorphous Al₇₅Si₂₅ oxynitride with 50% N", "nominal_atomic_percent": {"Al": 32.61, "N": 28.26, "O": 28.26, "Si": 10.87}, "how_its_cells_were_made": "The learned potential PET-MAD-S 1.6 cooled 6 melts of about 100 atoms (starting temperature 3700 to 4300 K) at 82 to 94 K/ps, with its pressure corrected to DFT's, to 45% of their starting temperature, and then to 300 K in a few ps. VASP, in r²SCAN+rVV10 without spin, then relaxed each glass's atoms and volume at 0 K. Springs kept the hot anions from pairing. So fast a quench leaves more disorder than a real glass has, and the composition may really crystallise or unmix.", "cell": "Number 5 of 6. One cell's values scatter about the glass's.", "atoms_in_the_cell": {"Al": 32, "N": 28, "O": 28, "Si": 11}, "structure": {"method": "A learned potential's quench, last relaxed in r²SCAN+rVV10 by our DFT code.", "cubic_cell_side_angstrom": 10.127, "positions_angstrom": {"Al": [[1.11, 8.05, 2.91], [4.44, 8.18, 2.32], [9.65, 0.17, 8.23], [9.83, 9.42, 0.63], [8.23, 7.35, 3.69], [3.93, 6.6, 10.03], [4.08, 3.65, 7.04], [1.47, 1.05, 2.83], [9.68, 2.82, 1.02], [7.62, 0.23, 2.57], [7.65, 2.31, 8.94], [1.38, 4.25, 5.74], [8.81, 7.21, 8.33], [9.14, 2.41, 4.03], [0.81, 7.13, 5.48], [8.69, 4.52, 6.52], [1.26, 7.6, 8.68], [5.12, 0.55, 6.7], [5.22, 3.76, 10.06], [3.26, 8.67, 4.78], [4.4, 1.1, 2.3], [4.53, 1.43, 9.57], [7.78, 4.86, 0.5], [5.89, 8.3, 5.09], [0.55, 0.02, 5.53], [2.56, 9.42, 0.57], [6.74, 9.48, 8.2], [5.89, 5.36, 4.89], [3.56, 1.77, 5.16], [7.32, 7.61, 0.66], [6.31, 6.26, 8.22], [3.64, 6.34, 6.78]], "N": [[6.49, 9.55, 6.29], [9.93, 4.02, 4.67], [8.48, 2.06, 2.27], [1.04, 5.93, 9.48], [5.22, 2.28, 6.01], [7.92, 1.61, 5.15], [1.39, 2.34, 1.57], [2.92, 7.47, 3.09], [6.09, 1.29, 2.71], [1.94, 4.76, 2.76], [2.69, 0.62, 9.29], [3.42, 0.22, 6.17], [7.02, 7.88, 8.83], [6.28, 2.12, 0.05], [5.3, 7.02, 1.17], [4.64, 5.34, 3.56], [1.2, 9.67, 1.84], [10.03, 1.15, 9.84], [10.0, 6.68, 3.91], [3.87, 4.88, 0.79], [2.27, 5.88, 5.32], [9.95, 8.68, 9.05], [9.63, 4.71, 1.7], [1.4, 8.77, 4.78], [8.57, 6.36, 9.99], [1.78, 3.41, 9.66], [6.42, 4.2, 1.69], [7.97, 9.2, 3.97]], "O": [[1.04, 0.62, 7.18], [0.32, 4.2, 7.27], [2.75, 4.92, 7.65], [2.4, 8.42, 7.58], [5.21, 0.23, 8.43], [9.18, 9.68, 6.35], [0.42, 1.26, 4.26], [2.68, 7.84, 10.03], [8.62, 3.46, 9.84], [4.36, 7.63, 5.79], [7.17, 4.15, 5.12], [4.09, 9.71, 1.4], [4.98, 5.09, 6.41], [2.7, 3.08, 5.89], [7.92, 0.67, 8.32], [0.17, 7.01, 7.11], [3.14, 1.26, 3.54], [4.4, 2.96, 8.61], [6.36, 4.92, 9.34], [6.85, 6.85, 4.84], [4.53, 6.64, 8.36], [0.28, 7.45, 1.43], [8.07, 9.32, 1.14], [7.57, 6.83, 2.23], [4.88, 9.04, 3.83], [7.62, 3.15, 7.29], [7.88, 5.92, 7.25], [3.9, 2.35, 1.07]], "Si": [[6.86, 2.7, 5.85], [7.88, 10.07, 5.42], [5.19, 5.4, 1.95], [6.79, 2.48, 1.74], [2.97, 5.85, 3.68], [10.04, 6.08, 0.64], [2.49, 10.04, 7.61], [1.39, 4.6, 8.56], [0.2, 5.05, 3.25], [1.46, 1.77, 9.97], [2.49, 3.76, 1.24]]}}, "density": {"method": "The volume that VASP's r²SCAN+rVV10 gave after the learned potential's quench.", "known_error": "It was 4% from the measured density (root mean square) in 45 oxide glasses and dense films.", "g_per_cm3": 3.22}, "thermal_conductivity": {"method": "Calculated by the harmonic theory of Allen and Feldman, in r²SCAN+rVV10 without spin, by our plane-wave PAW DFT code. That relaxed the cell's atoms again at its volume, to 0.003 eV/Å, and found its force constants by perturbation theory, at 500 eV and Γ. They were interpolated to 4×4×4 wavevectors, with the long-ranged forces of the Born charges. A mode's diffusivity sums its couplings to the others by the heat flux, and we gave that sum's delta function a Gaussian's standard deviation of 1.7 meV, which is four spacings of the lower half of the modes. The modes have Bose–Einstein statistics, and the structure is frozen at every temperature. Anharmonicity, the long free paths of sound waves, any electrons' heat and a film's interfaces are left out.", "known_error": "It usually reads low, and it failed its check on films. For about 55 bulk oxide glasses at room temperature, it gave a median 0.8 of the measured value, and 0.65 to 1.1 for eight in ten. About a quarter of those were measured as diffusivities, which we multiplied by our own heat capacities. For 19 oxide and nitride films the median was 0.8 too, but that range was 0.5 to 1.6, and it predicted the changes between one laboratory's films no better than assuming none. In–Zn and In–Ga–Zn oxides read 0.45 to 0.75, and no oxide of Hf or Zr could be checked. Other temperatures are nearly unchecked, and the cold values can be much lower still, as Si₃N₄'s was at 100 K.", "cautions": ["Some of these results are doubtful; see the notes after them."], "at_300_k_w_per_m_k": 1.52, "along_x_y_and_z_at_300_k_w_per_m_k": [1.56, 1.51, 1.49], "by_temperature_w_per_m_k": {"100 K": 0.545, "150 K": 0.896, "200 K": 1.17, "250 K": 1.37, "300 K": 1.52, "400 K": 1.72, "500 K": 1.83, "600 K": 1.9}, "notes_on_the_results": {"cautions": ["In this cell, halving or doubling the Gaussian changes the value at 100 K by 13%."]}}, "dielectric_response": {"method": "Perturbation theory in r²SCAN+rVV10 by our DFT code, on a shifted 2×2×2 mesh, with the ions' part from the harmonic modes at Γ. One soft mode can dominate that part in a cell.", "known_error": "These weren't themselves checked against measurements. In 356 oxide cells both constants were a median 2% above those of a method in VASP, whose static constant erred by about 25% against measured oxides. That one was 1.6 to 1.8 times too high for five of nine films with much La or Zr, and only 0.4 to 0.6 of the four highest measured constants, those of Nb₂O₅, SrTa₂O₆, LaLuO₃ and a bismuth borate.", "electronic_dielectric_constant": 3.61, "static_dielectric_constant": 10.3, "mean_born_charges_e": {"Al": 2.79, "N": -2.36, "O": -2.05, "Si": 3.11}}, "run_times": ["r²SCAN+rVV10 relaxation, perturbation theory with a field and Allen–Feldman sums in our DFT code (99 atoms): 305 s on 16 vCPUs (AMD EPYC)."]}